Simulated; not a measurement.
{"formula": "Cd4Te3Se", "space_group": "Pmm2", "property": "point defect", "of": {"defect": "interstitial Se"}, "method": {"name": "HSE06 supercell at one k-point, with the atoms held where r²SCAN+rVV10 left them after a search in PBEsol, and corrected for its size", "program": "VASP 6.6.1, with our DFT code for the band gap and the permittivities, and pydefect 0.10.1 for the correction", "known_error": "This sort of defect wasn't checked systematically, but donors' levels deeper than 0.1 eV were 0.3 eV from measured ones on average, and anion vacancies' 0.5 eV."}, "notes": ["Charges from +2 to −2 were calculated, in a supercell of 48 atoms whose images lie 11.1 Å apart. There, at one mean-value k-point, away from Γ, VASP relaxed 16 defect structures with PBEsol, and then, with r²SCAN+rVV10, the best at each charge that the defect held. A relaxation stops, often at its first step in the second functional, once it is predicted to gain under 4 meV more in the first or 8 meV in the second, and that gain is counted. One that runs out of steps may have up to 50 meV left. The size correction (after Kumagai and Oba) uses a static permittivity of 10.4 to 10.5 by axis.", "Only its likeliest places were calculated, so a lower one may have been missed. Only the nearest neighbours are listed, so longer bonds may be left out.", "The remaining notes are on the crystal's structure and ground state.", "Without spin–orbit coupling, a narrow gap in r²SCAN+rVV10 of a compound of Sb, Te, Hg or Tl can be too wide as well as too narrow.", "With spin–orbit coupling a gap in r²SCAN+rVV10 is usually too narrow, so it needn't be nearer the real one than the gap without."], "caution": "Some of these results are doubtful; see the notes after them.", "structure": {"cell": {"a": 4.538, "b": 9.084, "c": 6.394}, "sites": [["Cd", "1a", 0, 0, 0], ["Cd", "1b", 0, 0.5, 0.0353], ["Cd", "2h", 0.5, 0.2618, 0.5], ["Te", "1c", 0.5, 0, 0.2603], ["Te", "2g", 0, 0.2581, 0.7595], ["Se", "1d", 0.5, 0.5, 0.2581]], "relaxed_in": "r²SCAN+rVV10", "starting_structure": "a calculated one from the Materials Project"}, "values": {"host_band_gap_eV": 1.39, "stable_charges": [2, 0], "further_charges_may_be_stable": true, "transition_levels": [{"charges": "+2/0", "above_valence_band_eV": 0.02, "below_conduction_band_eV": 1.37}]}, "ground_state": {"method": "r²SCAN+rVV10", "program": "our DFT code", "energy_above_hull_meV_per_atom": 8, "magnetic_order": "none"}, "notes_on_the_results": {"notes": ["VASP then ran HSE06 on three of the defect's structures and on the perfect cell, with the atoms held. Those are the states that were stable in r²SCAN or might become so, and the hybrid hasn't tested any other charge. The valence-band top is the perfect cell's highest level, moved by r²SCAN's step from its k-point to the true top, and the gap of 1.4 eV is HSE06's by our DFT code. These values leave out spin–orbit coupling, which narrows the ground state's gap by 0.21 eV.", "As the Fermi level rises through the gap, the defect's charge goes from +2 to 0. (+2/0) lies 0.02 eV above the valence-band top and 1.37 eV below the conduction-band bottom. It takes more than one electron at once, but there the charge +1 lies 0.02 eV higher, so near that a negative U isn't shown. No negative state was found to be stable in the gap.", "Counting from the valence-band top, the study from r²SCAN+rVV10's energies, in the same gap, has (+1/0) at 0.03 eV.", "At a charge of 0, it has 1 Se at 2.38 Å and 2 Cd at 2.61 to 2.66 Å, and one Se atom has moved 1.3 Å away from it. At a charge of +2, it has 3 Te at 2.73 to 2.79 Å and 3 Cd at 2.95 to 3.12 Å.", "That near the valence-band top, and at so high a charge, (+2/0) may not lie in the gap at all, given the error of the correction for the cell's size."]}, "run_times": {"this_property": ["Our DFT code, r²SCAN single point, 2 runs (8 atoms): 12 s (36 k-points) and 19 s (140 k-points) on 4 vCPUs.", "Our DFT code, r²SCAN single point with band energies, 3 runs (8 atoms): from 8 s (36 k-points, bands at 4 k-points) to 22 s (36 k-points, bands at 78 k-points) on 4 vCPUs, summing to 50 s.", "Our DFT code, HSE06 single point with band energies (8 atoms, 72 k-points, bands at 1 k-point): 98 s on 16 vCPUs (AMD EPYC).", "Our DFT code, r²SCAN DFPT Γ-point phonons, permittivity and Born charges with their ground state (8 atoms, 96 k-points, 350-point k-mesh for the density and further k-points of its own for the field's response): 18 min on 4 vCPUs (Intel Xeon 6975P-C).", "pydefect, finite-size charge corrections, 17 runs: 1 to 4 s each on 4 vCPUs, summing to 41 s.", "Its runs, timed or not, include those on the perfect crystal, and the semilocal search for the defect's structures."]}}